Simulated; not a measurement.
{"formula": "Ti2S3", "space_group": "P-31c", "property": "band gap", "method": {"name": "HSE06, without phonons or spin–orbit coupling", "program": "dft", "known_error": "In our tests HSE06 closed several narrow gaps, of up to 0.3 eV, and an optical one of 0.75 eV. A zero can also be false where the real crystal has a lower symmetry."}, "notes": ["The calculation keeps the crystal's symmetry, so it could miss a gap that needs orbitals or charges to order, or atoms to pair.", "The remaining notes are on the crystal's structure and ground state.", "The crystal lies 18 meV per atom above another structure of this formula, one built by analogy with a form of Hf₂Se₃, in space group Cc."], "values": {"band_gap_eV": 0.0}, "structure": {"cell": {"a": 5.947, "c": 11.547}, "sites": [["Ti", "2b", 0, 0, 0], ["Ti", "2c", "1/3", "2/3", 0.25], ["Ti", "4f", "1/3", "2/3", 0.4993], ["S", "12i", 0.0005, 0.3314, 0.1255]], "relaxed_in": "r²SCAN", "starting_structure": "a guess, made by putting other elements into another crystal's structure, and relaxing or resizing it with learned potentials"}, "ground_state": {"method": "r²SCAN", "program": "dft", "energy_above_hull_meV_per_atom": 18, "band_gap_eV": 0.0, "magnetic_order": "none"}, "run_times": {"this_property": ["HSE06 single point with band energies (20 atoms, 48 k-points, bands at 8 k-points): 52 s on 16 vCPUs (AMD EPYC).", "HSE06 single point (20 atoms, 48 k-points): 23 s on 16 vCPUs (AMD EPYC).", "Together these used 20 vCPU-minutes."]}}